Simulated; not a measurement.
{"formula": "Sc3CrS6", "space_group": "R-3", "property": "magnetocrystalline anisotropy and orbital moments", "method": {"name": "r²SCAN with spin–orbit coupling, in the projected form, by second variation", "program": "dft", "known_error": "On insulators with first-row d³ or high-spin d⁵ ions in our tests, it missed the measured anisotropy by up to 0.35 meV per magnetic atom. On eight of those in the DFT code, second variation missed by up to 0.13 meV, which was half of that crystal's measured value, and gave the wrong sign for one with a tiny anisotropy. r²SCAN has no unique form for spins that can tilt. On 60 random magnets with small cells, in the DFT code but with older PAW data and coarser k-meshes, the spin–orbit part in its multicollinear form, which we trust less, differed from the projected form's by a median of 21%, and had the other sign for 6. In the projected form, second variation came within 10% of self-consistent runs for 56 of the 58 of those that had both."}, "notes": ["The anisotropy is for 0 K, and includes the dipolar energy. We haven't tested the orbital moments against measurements.", "The remaining notes are on the crystal's structure and ground state.", "r²SCAN can choose the wrong magnetic order, or give one to a crystal that really has none."], "caution": "Some of these results are doubtful; see the notes after them.", "structure": {"cell": {"a": 6.378, "c": 17.191}, "sites": [["Sc", "3a", 0, 0, 0], ["Sc", "6c", 0, 0, 0.3163], ["Cr", "3b", 0, 0, 0.5], ["S", "18f", 0.0149, 0.3151, 0.5835]], "relaxed_in": "r²SCAN", "starting_structure": "a calculated one from the Alexandria database"}, "values": {"anisotropy_constant_MJ_per_m3": 0.013, "anisotropy_energy_meV_per_magnetic_atom": 0.016, "easy_axis": "c", "direction_is_clear_of_the_known_error": false, "spin_magnetisation_T": 0.17, "orbital_moments_μB": {"spins along c": {"Cr": -0.019}, "spins along a": {"Cr": -0.017}}}, "ground_state": {"method": "r²SCAN", "program": "dft", "energy_above_hull_meV_per_atom": 54, "magnetic_order": "ferromagnetic"}, "notes_on_the_results": {"notes": ["Spin–orbit coupling is added to the collinear state by second variation. In r²SCAN the spin moments within atomic spheres are Cr 2.71 μB. Without spin–orbit coupling, and on a rough k-mesh, the gap is about 1.1 eV.", "The easy axis comes out as c. Spins at right angles to it, along a, cost 0.0158 meV per magnetic atom more, so K = 0.0125 MJ/m³, to within about 0.0001 from the k-points and their smearing. K is less than semilocal functionals usually miss by in an insulator, so which direction is easier isn't settled.", "In meV per magnetic atom, the energy along a less that along c is made of +0.0169 from spin–orbit coupling in second variation and −0.0011 from the dipolar fields between the atoms (without a sample's shape). Half the change in each element's spin–orbit energy is Sc +0.0021, Cr +0.0108, S +0.0039. That splits what two elements cause together equally between them, and would add up to the first part if second order were exact.", "Orbital moments are means over a site's atoms, projected on orthogonalised (Löwdin) atomic orbitals, in second variation, and positive where parallel to the atom's spin.", "The anisotropy field 2|K|/M would be 0.182 T and the hardness 0.72, but no field, magnetic hardness or energy product is given as a value, since K's sign isn't settled.", "The dipolar part is summed over the spin density of the run without spin–orbit coupling. It leaves out each atom's field on itself, taking an atom to be all the points that lie nearest to it. With touching spheres as the atoms, it would be −0.0021 meV per magnetic atom, in place of −0.0011.", "In its projected form, r²SCAN sees the spin density only along the direction that is being tested, so a tilt of the spins away from that direction has no exchange field.", "The finest k-mesh has 512 points, with a smearing of 0.05 eV. The directions are compared by their free energies at that smearing. The PAW data and the cutoff, of 528 eV, are the defaults of the DFT code.", "The remaining notes are on the crystal's structure and ground state.", "Without a U, the gap in r²SCAN of a compound with moments on an open d shell can be several times too narrow."]}, "run_times": {"this_property": ["r²SCAN single point (10 atoms, 4×4×4 k-mesh, spin-polarised): 14 s on 4 vCPUs (Intel Xeon).", "NumPy and SciPy, dipolar sum over the spin density: 8 s on 4 vCPUs (Intel Xeon).", "r²SCAN single point with force-theorem magnetic anisotropy, continued from the converged state (10 atoms, 4×4×4 k-mesh, 8×8×8 k-mesh for the non-self-consistent bands, spin-polarised): 98 s on 4 vCPUs (Intel Xeon).", "Together these used 8.0 vCPU-minutes."]}}